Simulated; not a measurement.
{"formula": "Hf4NiCuP2", "space_group": "Pm", "property": "electric field gradients and quadrupole couplings", "method": {"name": "r²SCAN", "program": "our DFT code", "known_error": "In our tests on 74 crystals, 83 quadrupole couplings of various elements lay typically 10% from the measured ones, and within 25% four times in five, though small ones can be far off."}, "notes": ["The gradients are for atoms at rest. Vzz is the tensor's principal value of largest size. A coupling is the size of eQVzz/h, for the isotope's tabulated quadrupole moment Q (Stone, IAEA, INDC(NDS)-0833, 2021). A site's number counts its element's sites in the structure's order.", "Spin–orbit coupling is left out, which can move the gradients at and beside Hf. In our tests it moved some heavy elements' by next to nothing, and Bi's in Bi₂Se₃ by over half.", "The gradient at Ni is less sure than the known error says. In our repeats of gradients over 0.3 × 10²¹ V/m² that passed our other checks, our DFT code's and VASP's sizes differed by over a quarter at 17 of 48 sites of Ni and 12 of 44 of Ir, against 4% of all others."], "caution": "Some of these results are doubtful; see the notes after them.", "structure": {"cell": {"a": 5.183, "b": 3.578, "c": 7.451, "beta": 109.71}, "sites": [["Hf", "1a", 0, 0, 0], ["Hf", "1a", 0.4965, 0, 0.4919], ["Hf", "1b", 0.0561, 0.5, 0.6367], ["Hf", "1b", 0.5623, 0.5, 0.1465], ["Ni", "1a", 0.9232, 0, 0.3568], ["Cu", "1b", 0.639, 0.5, 0.7817], ["P", "1a", 0.4143, 0, 0.8597], ["P", "1b", 0.1384, 0.5, 0.2798]], "relaxed_in": "r²SCAN", "starting_structure": "a calculated one from the Open Quantum Materials Database"}, "values": {"sites": {"Hf1": {"Vzz_1e21_V_per_m2": 7.1, "asymmetry": 0.22, "isotope": "177Hf", "quadrupole_coupling_size_MHz": 579, "highest_NQR_line_MHz": 123}, "Hf2": {"Vzz_1e21_V_per_m2": -10.1, "asymmetry": 0.79, "isotope": "177Hf", "quadrupole_coupling_size_MHz": 823, "highest_NQR_line_MHz": 165}, "Hf3": {"Vzz_1e21_V_per_m2": 6.19, "asymmetry": 0.06, "isotope": "177Hf", "quadrupole_coupling_size_MHz": 504, "highest_NQR_line_MHz": 108}, "Hf4": {"Vzz_1e21_V_per_m2": -6.79, "asymmetry": 0.41, "isotope": "177Hf", "quadrupole_coupling_size_MHz": 553, "highest_NQR_line_MHz": 117}, "Ni": {"Vzz_1e21_V_per_m2": -3.16, "asymmetry": 0.64, "isotope": "61Ni", "quadrupole_coupling_size_MHz": 12.4, "highest_NQR_line_MHz": 6.6}, "Cu": {"Vzz_1e21_V_per_m2": 3.27, "asymmetry": 0.89, "Vzz_axis": "along b", "isotope": "63Cu", "quadrupole_coupling_size_MHz": 17.4, "highest_NQR_line_MHz": 9.8}, "P1": {"Vzz_1e21_V_per_m2": 1.29, "asymmetry": 0.29}, "P2": {"Vzz_1e21_V_per_m2": 1.08, "asymmetry": 0.6}}}, "ground_state": {"method": "r²SCAN", "program": "our DFT code", "energy_above_hull_meV_per_atom": 4, "magnetic_order": "none"}, "notes_on_the_results": {"notes": ["By Löwdin's projections, Cu's d orbitals hold 9.59 electrons, and dxy + dx²−y² − (dxz + dyz)/2 − dz² is −0.01, with z along the axis of Vzz. These counts move charge from anions to cations, so they compare only between sites with like neighbours, and to about 0.03 electron. A positive imbalance makes Vzz more positive, but uneven p orbitals, which aren't counted, often outweigh it.", "At Hf1, Hf2, Hf3, Hf4, Ni, P1 and P2, a coarser mesh of k-points may change the gradient by up to a quarter, or by 0.04 × 10²¹ V/m² where it is small.", "Where the asymmetry is near 1, Vzz's sign and axis say little."]}, "run_times": {"this_property": ["Our DFT code, r²SCAN single point with electric field gradients, 2 runs (8 atoms): 62 s (1,404 k-points) and 1.7 min (3,060 k-points) on 16 vCPUs (AMD EPYC).", "Our DFT code, r²SCAN single point (8 atoms, 672 k-points): 35 s on 16 vCPUs (AMD EPYC).", "Together these used 53 vCPU-minutes."]}}